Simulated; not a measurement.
{"material": "amorphous Hf₅₉Nb₂₃Al₁₈ oxide", "family": "amorphous high-κ oxides", "design": {"base": "Hf", "second": "Nb", "second_percent": 23, "third": "Al", "third_percent": 18, "fourth": null, "fourth_percent": 0, "nitrogen": 0}, "nominal_atomic_percent": {"Al": 5.95, "Hf": 19.5, "Nb": 7.6, "O": 66.94}, "method": "One cell of this glass, which learned potentials quenched from the melt and DFT then relaxed. One cell's values scatter about the glass's. Springs kept the hot anions from pairing. So fast a quench leaves more disorder than a real glass has, and the composition may really crystallise or unmix. VASP then calculated the cells in r²SCAN+rVV10 at one k-point, without spin. A cell counts as relaxed if no force is over 0.15 eV/Å. A learned potential proposes how the ions follow a strain or a field, and directions in which it slides are pinned. That can leave one cell's modulus a fifth too high. The moduli are Voigt's averages, an upper bound. Neighbours are counted within 1.32 times the cation's usual distance to its three nearest anions, and their means are over the cations. The mean bond length averages each kind of bond's median. The formation energy is from the elements' crystals and molecules, whose runs had their own cutoff and k-meshes, with no correction. The electrons' responses are plain r²SCAN's. The spectrum is of independent electrons on a finer mesh, with the empty bands raised by HSE06's shift. Tauc's line is fitted where α is 30,000 to 200,000 per cm, and no gap is given where it ends well below the cells' lowest transitions. The index is at 633 nm, from ε∞ in a finite field, with that spectrum's dispersion.", "check_against_measurements": {"summary": "Against measurements on dense films and bulk glasses of oxides and oxynitrides, this method's mean error, and its root-mean-square error in a change, were: density 1% low and 5% (45 cases); Young's modulus 18% low and 21% (29 cases); index 1% high and 3% (34 cases); dielectric constant κ 3% low and 37% (76 cases); Tauc gap 13% low and 23% (31 cases, and 1 with no value). Over amorphous materials of all sorts, they were 1% high and 2% for 50 bond lengths, and 1% high and 13% for 53 coordination numbers. No formation energy or thermal conductivity was compared.", "properties": {"density": {"bar": "met", "least_change_taken_as_resolved": "12%"}, "Young's modulus": {"bar": "missed, with an error in a change of 21% (23% among films), against a bar of 11% and 64% for predicting no change", "least_change_taken_as_resolved": "26%"}, "refractive index": {"bar": "missed, with an error in a change of 4.1% among films, against a bar of 3.5% and 19% for predicting no change", "least_change_taken_as_resolved": "7%"}, "dielectric constant κ": {"bar": "missed, with an error in a change of 37% (45% among films), against a bar of 15% and 90% for predicting no change", "least_change_taken_as_resolved": "57%"}, "Tauc gap": {"bar": "missed, with an error in a change of 23%, against a bar of 9% and 39% for predicting no change", "least_change_taken_as_resolved": "26%"}, "mean bond length": {"bar": "missed, with an error in a change of 2.7% among films, against a bar of 2% and 22% for predicting no change", "least_change_taken_as_resolved": "4%"}, "mean coordination number": {"bar": "missed, with an error in a change of 13% (15% among films), against a bar of 10% and 69% for predicting no change", "least_change_taken_as_resolved": "17%"}}}, "atoms_in_the_cell": {"Al": 7, "Hf": 20, "Nb": 7, "O": 68}, "density_g_per_cm3": 7.461, "youngs_modulus_gpa": 156.356, "mean_coordination": 6.059, "mean_bond_length_angstrom": 2.042, "formation_energy_ev_per_atom": -3.442, "static_dielectric_constant": 17.217, "refractive_index": 2.081, "tauc_gap_ev": 4.534, "bulk_modulus_gpa": 135.096, "shear_modulus_gpa": 59.81, "electronic_dielectric_constant": 4.188, "hse06_gap_between_levels_at_gamma_ev": 4.729, "failures": [], "structure_from_the_learned_potential": {"cubic_cell_side_angstrom": 10.678, "positions_angstrom": {"Al": [[0.707, 6.989, 1.2], [3.248, 7.092, 0.99], [1.663, 9.912, 10.586], [3.144, 7.271, 6.634], [6.779, 1.962, 2.053], [8.721, 6.525, 0.999], [2.772, 5.759, 9.284]], "Hf": [[8.398, 7.503, 4.259], [0.211, 6.13, 6.621], [7.086, 1.63, 9.229], [7.318, 7.186, 7.385], [1.387, 9.577, 7.62], [1.891, 5.517, 3.841], [3.674, 2.423, 10.661], [5.006, 7.244, 3.475], [9.281, 9.333, 10.203], [4.647, 10.288, 8.383], [1.578, 2.192, 3.317], [3.739, 9.951, 5.197], [9.423, 2.421, 6.033], [8.618, 4.473, 8.639], [9.555, 4.253, 3.223], [7.268, 10.37, 4.158], [6.459, 4.37, 5.227], [5.237, 4.735, 8.256], [0.702, 3.814, 0.583], [0.441, 8.984, 4.07]], "Nb": [[5.775, 7.737, 10.223], [1.113, 3.213, 8.031], [4.514, 10.042, 1.612], [8.401, 10.184, 7.282], [6.604, 4.32, 0.74], [3.9, 2.432, 5.523], [9.677, 0.624, 1.977]], "O": [[6.528, 0.237, 7.821], [8.448, 6.195, 2.772], [5.063, 3.646, 6.62], [2.315, 2.68, 1.484], [1.673, 9.612, 5.446], [8.365, 8.602, 8.493], [0.941, 4.166, 2.711], [9.179, 9.418, 3.656], [10.537, 2.57, 4.359], [2.622, 10.385, 9.115], [9.155, 6.307, 7.831], [7.66, 8.86, 6.02], [8.169, 5.183, 10.612], [3.858, 4.277, 9.725], [7.022, 4.978, 7.2], [3.913, 0.85, 6.68], [3.117, 0.317, 0.858], [5.224, 9.692, 10.398], [10.195, 3.681, 9.617], [1.992, 8.367, 0.828], [5.605, 10.454, 5.065], [4.941, 1.462, 9.425], [10.23, 5.417, 1.3], [8.287, 0.743, 5.697], [10.188, 9.994, 6.947], [7.535, 1.842, 0.457], [10.536, 5.355, 4.63], [5.408, 5.425, 3.975], [5.267, 2.884, 1.234], [8.191, 2.636, 7.787], [8.476, 10.144, 1.192], [0.166, 0.051, 0.536], [1.363, 5.213, 8.318], [10.164, 7.721, 5.379], [3.497, 9.061, 7.13], [5.861, 0.402, 2.376], [3.848, 6.079, 7.731], [3.748, 9.342, 3.186], [0.445, 9.185, 9.366], [0.884, 7.318, 2.994], [9.945, 7.774, 0.672], [6.591, 3.673, 9.489], [8.312, 3.736, 4.847], [1.476, 7.62, 7.451], [8.723, 0.333, 9.099], [2.596, 3.14, 6.98], [10.197, 4.145, 7.011], [6.374, 6.284, 9.047], [0.282, 1.736, 7.216], [7.499, 7.787, 0.293], [10.152, 2.523, 1.699], [7.269, 6.449, 5.435], [3.287, 6.364, 2.611], [5.468, 2.636, 4.482], [5.744, 5.867, 1.0], [6.716, 8.43, 3.476], [1.875, 5.811, 0.32], [2.719, 3.603, 4.399], [4.8, 8.055, 1.427], [3.878, 7.004, 10.033], [3.027, 1.098, 4.275], [8.102, 1.264, 3.094], [0.558, 0.236, 3.113], [1.812, 2.676, 9.744], [2.111, 6.117, 5.675], [4.146, 7.771, 5.182], [7.493, 3.718, 2.317], [5.74, 8.451, 8.361]]}}, "structure_relaxed_by_dft": {"cubic_cell_side_angstrom": 10.695, "positions_angstrom": {"Al": [[0.703, 6.985, 1.198], [3.25, 7.099, 1.005], [1.679, 9.926, 10.606], [3.14, 7.295, 6.649], [6.786, 1.964, 2.067], [8.732, 6.52, 0.998], [2.775, 5.761, 9.3]], "Hf": [[8.402, 7.52, 4.261], [0.211, 6.145, 6.624], [7.101, 1.64, 9.236], [7.334, 7.215, 7.394], [1.399, 9.602, 7.635], [1.89, 5.51, 3.854], [3.677, 2.434, 10.673], [5.007, 7.275, 3.49], [9.307, 9.35, 10.217], [4.67, 10.306, 8.394], [1.587, 2.187, 3.324], [3.742, 9.972, 5.205], [9.425, 2.447, 6.029], [8.626, 4.493, 8.636], [9.576, 4.253, 3.22], [7.279, 10.396, 4.175], [6.466, 4.398, 5.218], [5.244, 4.765, 8.265], [0.692, 3.797, 0.589], [0.443, 8.987, 4.087]], "Nb": [[5.783, 7.737, 10.251], [1.095, 3.218, 8.052], [4.532, 10.056, 1.616], [8.426, 10.209, 7.296], [6.62, 4.3, 0.728], [3.911, 2.447, 5.534], [9.701, 0.594, 2.016]], "O": [[6.548, 0.24, 7.837], [8.46, 6.213, 2.774], [5.015, 3.747, 6.581], [2.328, 2.675, 1.49], [1.679, 9.615, 5.46], [8.379, 8.619, 8.514], [0.95, 4.157, 2.709], [9.195, 9.45, 3.658], [10.555, 2.57, 4.358], [2.644, 10.407, 9.136], [9.167, 6.322, 7.825], [7.697, 8.879, 6.031], [8.181, 5.187, 10.617], [3.862, 4.278, 9.727], [7.034, 4.988, 7.199], [3.934, 0.861, 6.691], [3.126, 0.305, 0.874], [5.244, 9.701, 10.433], [10.205, 3.688, 9.624], [1.992, 8.371, 0.82], [5.623, 10.432, 5.104], [4.957, 1.46, 9.449], [10.235, 5.4, 1.323], [8.309, 0.75, 5.711], [10.214, 10.007, 6.959], [7.511, 1.891, 0.453], [10.573, 5.345, 4.639], [5.43, 5.449, 3.95], [5.261, 2.892, 1.239], [8.198, 2.648, 7.786], [8.489, 10.168, 1.181], [0.176, 0.024, 0.571], [1.363, 5.218, 8.325], [10.171, 7.726, 5.377], [3.508, 9.083, 7.141], [5.875, 0.406, 2.401], [3.843, 6.105, 7.753], [3.766, 9.35, 3.196], [0.452, 9.229, 9.379], [0.867, 7.322, 2.99], [9.963, 7.747, 0.616], [6.591, 3.683, 9.477], [8.331, 3.773, 4.857], [1.476, 7.641, 7.462], [8.736, 0.335, 9.119], [2.585, 3.112, 7.003], [10.206, 4.16, 7.022], [6.395, 6.3, 9.036], [0.245, 1.749, 7.236], [7.497, 7.782, 0.316], [10.179, 2.493, 1.702], [7.259, 6.476, 5.438], [3.284, 6.384, 2.631], [5.505, 2.63, 4.507], [5.757, 5.857, 0.956], [6.728, 8.454, 3.485], [1.871, 5.806, 0.322], [2.719, 3.609, 4.412], [4.807, 8.062, 1.441], [3.893, 6.996, 10.068], [3.041, 1.105, 4.29], [8.121, 1.273, 3.096], [0.586, 0.219, 3.143], [1.807, 2.688, 9.773], [2.11, 6.142, 5.683], [4.146, 7.781, 5.199], [7.516, 3.725, 2.318], [5.747, 8.468, 8.383]]}}, "run_times": ["melt and quench on the learned potential PET-MAD-S 1.6 (with VASP's single points, to correct its pressure), 6 runs (102 to 103 atoms): 7,420 to 8,593 s each on 4 vCPUs (AMD EPYC).", "r²SCAN+rVV10 relaxation in VASP, 6 runs (102 to 103 atoms): 278 to 763 s each on 16 vCPUs (AMD EPYC, Intel Xeon).", "r²SCAN response to a field in VASP, 4 runs (102 to 103 atoms): 1,855 to 2,307 s each on 16 vCPUs (AMD EPYC).", "r²SCAN+rVV10 force constants in VASP, 4 runs (102 to 103 atoms): 578 to 1,074 s each on 16 vCPUs (AMD EPYC, Intel Xeon).", "r²SCAN+rVV10 elastic constants in VASP, 6 runs (102 to 103 atoms): 913 to 1,462 s each on 16 vCPUs (AMD EPYC).", "HSE06 levels in VASP, 4 runs (102 to 103 atoms): 204 to 348 s each on 16 vCPUs (AMD EPYC).", "r²SCAN optical spectrum in VASP, 4 runs (102 to 103 atoms): 586 to 820 s each on 16 vCPUs (AMD EPYC)."]}